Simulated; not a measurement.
{"formula": "Sr3CaN2Cl2", "space_group": "Cm", "property": "relaxed structure and formation energy", "method": {"name": "r²SCAN", "program": "dft", "known_error": "On compounds other than oxides and halides in our tests, it missed measured formation enthalpies by 0.06 eV per atom and volumes by 1.6% on average. Its competing phases and elements may have used any of our builds. Put on one zero, their energies agreed within 0.13 meV per atom in nine of ten, but about one magnetic run in fifty ended in another state."}, "notes": ["A learned potential took the relaxation's first steps, and DFT finished it. No distortion of lower symmetry was looked for, except any that an order of spins or orbitals brings, so the crystal may be unstable against one.", "The hull is built from a list of measured and predicted phases of these elements, in the same method. Most of those were relaxed by a learned potential and then loosely by DFT, which in a few left the potential's cell as it was.", "A label such as Sr1 counts that element's sites, in the structure's order.", "The formation energy is relative to fcc Sr (ferromagnetic in r²SCAN, unlike the real metal; the moments lower that metal by about 8 meV per Sr atom), fcc Ca, N₂ molecules and Cl₂ molecules.", "Our list of phases has no other structure of this formula, so none was compared.", "The relaxed crystal is itself among the listed phases, one from the Materials Project.", "The gap in r²SCAN is typically 20 to 30% too narrow, by our tests."], "structure": {"cell": {"a": 14.048, "b": 3.827, "c": 6.634, "beta": 98.98}, "sites": [["Sr", "2a", 0, 0, 0], ["Sr", "2a", 0.1959, 0, 0.7326], ["Sr", "2a", 0.5031, 0, 0.4993], ["Ca", "2a", 0.6852, 0, 0.2241], ["N", "2a", 0.1004, 0, 0.3594], ["N", "2a", 0.5983, 0, 0.8719], ["Cl", "2a", 0.3411, 0, 0.123], ["Cl", "2a", 0.846, 0, 0.6058]], "relaxed_in": "r²SCAN", "before_relaxation": {"source": "a calculated one from the Materials Project", "space_group": "Cm", "cell": {"a": 14.223, "b": 3.851, "c": 6.673, "beta": 98.97}, "sites": [["Sr", "2a", 0, 0, 0], ["Sr", "2a", 0.1954, 0, 0.7332], ["Sr", "2a", 0.5026, 0, 0.4995], ["Ca", "2a", 0.6841, 0, 0.2246], ["N", "2a", 0.0998, 0, 0.3598], ["N", "2a", 0.598, 0, 0.8721], ["Cl", "2a", 0.3414, 0, 0.1213], ["Cl", "2a", 0.8454, 0, 0.6067]]}}, "values": {"formation_energy_eV_per_atom": -1.704, "energy_above_hull_meV_per_atom": 13, "cohesive_energy_eV_per_atom": 4.16, "band_gap_eV": 2.29, "gap_is_direct": true, "least_direct_gap_eV": 2.29, "density_g_per_cm3": 3.79, "volume_Å3_per_atom": 22.02, "magnetic_order": "none", "dimensions_of_bonding": 3, "is_polar": true, "nearest_neighbours_Å": {"Ca–N": 2.46, "Sr–N": 2.57, "Sr–Cl": 3.04}, "neighbours": {"Sr1": "3 N (1 at 2.57 and 2 at 2.58 Å) and 3 Cl (1 at 3.12 and 2 at 3.14 Å) [SrN₃Cl₃ octahedron, angles 75 to 96°]", "Sr2 and Sr3": "3 N at 2.61 to 2.63 Å and 3 Cl at 3.04 to 3.10 Å [SrN₃Cl₃ octahedron, angles 74 to 97°]", "Ca": "3 N (1 at 2.46 and 2 at 2.49 Å) and 3 Cl (2 at 3.06 and 1 at 3.12 Å) [CaN₃Cl₃ octahedron, angles 74 to 100°]", "N1": "2 Ca at 2.49 Å and 4 Sr (1 at 2.57, 2 at 2.61 and 1 at 2.63 Å)", "N2": "1 Ca at 2.46 Å and 5 Sr (2 at 2.58, 2 at 2.61 and 1 at 2.62 Å)", "Cl1": "4 Sr (1 at 3.04, 1 at 3.10 and 2 at 3.14 Å) and 2 Ca at 3.06 Å", "Cl2": "5 Sr (2 at 3.06, 2 at 3.08 and 1 at 3.12 Å) and 1 Ca at 3.12 Å"}, "shortest_distances_of_other_pairs_Å": {"Sr–Ca": 3.37, "Sr–Sr": 3.48, "Ca–Ca": 3.83}, "lowest_mixture_of_other_formulas": [{"formula": "Sr2NCl", "space_group": "R-3m", "share_of_atoms": 0.75, "formation_energy_eV_per_atom": -1.68, "structure_is_from": "the Materials Project"}, {"formula": "Ca2NCl", "space_group": "R-3m", "share_of_atoms": 0.25, "formation_energy_eV_per_atom": -1.828, "structure_is_from": "the Materials Project"}], "energy_above_that_mixture_meV_per_atom": 13}, "notes_on_the_results": {"notes": ["Through their 3 N and 3 Cl, Sr1 and Sr3 each share edges with 9 Sr and 3 Ca, and corners with 3 Sr (Sr–N/Cl–Sr 175 to 178°) and 3 Ca. Through its 3 N and 3 Cl, Sr2 shares edges with 8 Sr and 4 Ca, and corners with 6 Sr (Sr–N/Cl–Sr 175 to 178°). Through its 3 N and 3 Cl, Ca shares edges with 10 Sr and 2 Ca, and corners with 6 Sr.", "No moments survive from a start with parallel spins.", "The band gap is direct, at the zone-boundary point k = (0.5, 0.5, −0.5). The conduction bands are as low at the zone-boundary point k = (1, 0, 0), to within 0.01 eV. Here k is in the reciprocal axes of the conventional cell."]}, "run_times": {"relaxation_and_ground_state": ["r²SCAN single point, 2 runs (8 atoms): 15 s (60 k-points, spin-polarised) and 20 s (240 k-points) on 4 vCPUs (Intel Xeon).", "r²SCAN relaxation (8 atoms, 60 k-points, 5 steps): 17 s on 4 vCPUs (Intel Xeon).", "r²SCAN single point with band energies, 2 runs (8 atoms, 60 k-points): 16 s (bands at 12 k-points) and 30 s (bands at 103 k-points) on 4 vCPUs (Intel Xeon).", "Together these used 6.5 vCPU-minutes."]}}